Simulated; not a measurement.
{"formula": "Ba3Al2HfO8", "space_group": "P-3m1", "property": "orbital make-up of the electronic states", "method": {"name": "r²SCAN, with Löwdin's projections of the states", "program": "our DFT code", "known_error": "In our tests on 61 crystals, our DFT code and VASP agreed within 0.05 eV on a centre and 1 point on a share nine times in ten, but another choice of orbitals often changes a share by 10 to 60% of itself, and typically moves a centre by 0.1 eV, or by 0.3 for an early metal's d and 0.7 for a metal's p."}, "notes": ["Our DFT code projects the states on free atoms' orbitals, made orthogonal by Löwdin's method, and our own script averages over energy, so counts and shares are approximate.", "A shell's centre is the mean energy of the middle 80% of its filled states, over all its element's atoms, and its marks are the means around their 10% and 90% points. Its count includes its share of the bonds, so a formally empty shell has one too.", "What a shell has below the lowest energy that is counted, as in the 2s bands of N, O and F, is left out, so its count can be short.", "Energies are from the valence-band top, and states are counted down to −12 eV, or −17 for Ba 5p. A shell may have gaps between its marks, so its centre is a mean and needn't be a level. Weight in a distant band can pull a mark far out, and the centre too.", "The shares of the highest filled and the lowest empty state are means over any states that are degenerate with them. Those within 0.3 eV can differ, since a flatter band nearby can outweigh that state.", "The rest of the states lies in shells that aren't named, such as most elements' outer s, or in no orbital, as between the atoms. Most metals' empty p shells aren't projected on, so their neighbours' counts and shares take in part of that weight.", "The empty d shell of Ba is projected on for the shares, and not for the counts.", "The d shell of Ba is wide enough to take in part of the neighbours' states, so its weight in the filled states can be too high.", "These states are calculated without spin–orbit coupling, which would split Ba 5p and Hf 5d.", "The remaining notes are on the crystal's structure and ground state.", "The gap in r²SCAN is typically 20 to 30% too narrow, by our tests."], "structure": {"cell": {"a": 5.749, "c": 7.408}, "sites": [["Ba", "1a", 0, 0, 0], ["Ba", "2d", "1/3", "2/3", 0.3196], ["Al", "2d", "1/3", "2/3", 0.7648], ["Hf", "1b", 0, 0, 0.5], ["O", "2d", "1/3", "2/3", 0.9946], ["O", "6i", 0.1688, 0.8312, 0.6674]], "relaxed_in": "r²SCAN", "starting_structure": "a calculated one from the Alexandria database"}, "values": {"filled_shells": {"Ba 5p": {"electrons_per_atom": 5.9, "centre_eV": -11.01, "lower_mark_eV": -11.6, "upper_mark_eV": -9.7}, "Al 3p": {"electrons_per_atom": 0.8, "centre_eV": -3.2, "lower_mark_eV": -8.0, "upper_mark_eV": -1.1}, "Hf 5d": {"electrons_per_atom": 1.8, "centre_eV": -3.7, "lower_mark_eV": -6.3, "upper_mark_eV": -2.4}, "O 2p": {"electrons_per_atom": 5.2, "centre_eV": -2.25, "lower_mark_eV": -4.5, "upper_mark_eV": -0.6}}, "shares_within_0.3_eV_of_the_valence_band_top_percent": {"O 2p": 92, "Ba 5d": 4, "Al 3p": 1, "the rest": 2}, "shares_within_0.3_eV_of_the_conduction_band_bottom_percent": {"Hf 5d": 45, "Ba 5d": 33, "O 2p": 10, "Al 3p": 4, "the rest": 7}, "shares_of_the_highest_filled_state_percent": {"O 2p": 95, "Ba 5d": 2, "Al 3p": 1, "the rest": 2}, "shares_of_the_lowest_empty_state_percent": {"Hf 5d": 32, "Ba 5d": 20, "Al 3p": 8, "O 2p": 5, "the rest": 34}}, "ground_state": {"method": "r²SCAN", "program": "our DFT code", "energy_above_hull_meV_per_atom": 50, "magnetic_order": "none"}, "notes_on_the_results": {"notes": ["The highest energy at which Ba 5p holds most of the states is −10.47 eV, and the next band begins 4.60 eV above that."]}, "run_times": {"this_property": ["Our DFT code, r²SCAN single point with density of states, 2 runs (14 atoms, 100 k-points, 968-point k-mesh for the density of states): 14 to 34 s each on 16 vCPUs.", "Of these, the runs added for the analysis of the shells (methods run: r²SCAN) used 9.1 vCPU-minutes.", "Of these, the runs added for the analysis of the band edges (methods run: r²SCAN) used 3.7 vCPU-minutes.", "A calculation may also rest on runs that weren't added for it."]}}